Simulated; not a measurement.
{"formula": "BaLa2WO7", "space_group": "P2_1/c", "property": "refractive index and optical absorption", "method": {"name": "r²SCAN by independent particles, moved to HSE06's gap, without excitons, local fields, phonons or spin–orbit coupling", "program": "dft", "known_error": "In our tests on 54 crystals with direct gaps over 1.2 eV, it missed the refractive index measured below the gap by 3% on average, while Abbe numbers were about a quarter too high, and absorption near the edge was often only half the measured."}, "notes": ["If p, d or f levels of W form a band edge, spin–orbit coupling mixes them, which can brighten a weak or forbidden transition, though not one that parity forbids, and can shrink the spread between polarisations. r²SCAN misplaces the f levels of La, so the transitions from or to them are unreliable.", "The onsets share the error of HSE06's gap. In our tests on 35 oxides of early transition metals to which it gave over 4 eV, HSE06's gap was always wider than the measured one, mostly an edge of absorption, by 1.0 eV on average.", "Coordinates of k are in the reciprocal axes of the conventional cell.", "The remaining notes are on the crystal's structure and ground state.", "In a wide-gap oxide of Ti, V, Nb, Ta, Mo or W, the gap in r²SCAN is typically 0 to 15% below the measured edge of absorption, by our tests."], "structure": {"cell": {"a": 8.906, "b": 5.84, "c": 12.881, "beta": 105.07}, "sites": [["Ba", "4e", 0.0176, 0.0174, 0.3654], ["La", "4e", 0.3042, 0.5127, 0.4162], ["La", "4e", 0.4333, 0.0176, 0.6319], ["W", "4e", 0.2182, 0.0264, 0.1616], ["O", "4e", 0.0045, 0.0263, 0.1572], ["O", "4e", 0.1931, 0.2383, 0.0418], ["O", "4e", 0.2051, 0.7305, 0.5692], ["O", "4e", 0.2423, 0.189, 0.7479], ["O", "4e", 0.2648, 0.6457, 0.7927], ["O", "4e", 0.4425, 0.0471, 0.1784], ["O", "4e", 0.4949, 0.2381, 0.4901]], "relaxed_in": "r²SCAN", "starting_structure": "a calculated one from the Materials Project"}, "values": {"refractive_index_at_long_wavelengths": 2.12, "electronic_permittivity": 4.5, "refractive_index_at_589_nm": 2.18, "refractive_index_at_589_nm_by_polarisation": {"along b": 2.16, "at 39° from a": 2.17, "at 24° from c": 2.19}, "birefringence_at_long_wavelengths": 0.024, "birefringence_at_589_nm": 0.028, "abbe_number": 28, "onset_of_direct_absorption_at_1_per_μm_eV": 4.61, "onset_above_band_gap_eV": 0.17, "onset_of_direct_absorption_at_10_per_μm_eV": 4.87, "direct_absorption_at_589_nm_per_μm": 0, "efficiency_of_an_ideal_solar_cell_0.5_μm_thick_by_direct_absorption_percent": 0.0}, "ground_state": {"method": "r²SCAN", "program": "dft", "energy_above_hull_meV_per_atom": 0, "magnetic_order": "none"}, "notes_on_the_results": {"notes": ["Every transition is moved up by 1.01 eV, which makes the least direct gap 4.46 eV, as in HSE06. That is also its band gap, to within 0.02 eV.", "The transition across r²SCAN's least direct gap, at a point near k = (0.4, 0, 0.16), is weak: its Kane energy 2|p|²/m is 0.02 eV, as a mean over polarisations. The first transition at that point whose mean Kane energy is 1 eV or more lies 0.92 eV higher.", "Some polarisation reaches 1 per μm at 4.56 eV, and at 4.67 eV all of them do, a spread of 0.11 eV. The first polarisation lies at 27° from c and the last at 47° from a, 84° apart.", "Up to 11 eV, the mean ε₂, smoothed, has peaks of 5.6 at 6.1 eV, 4.2 at 7.2 eV and 5.9 at 10.4 eV.", "The remaining notes are on the crystal's structure and ground state.", "The crystal's relaxation began in space group Pc with 44 atoms in the primitive cell, and ended within 0.03 Å of the higher symmetry of space group P2_1/c."]}, "run_times": {"this_property": ["HSE06 single point with band energies (44 atoms, 12 k-points, bands at 8 k-points): 41 s on 32 vCPUs (AMD EPYC).", "r²SCAN single point with independent-particle optics, 2 runs (44 atoms, 32 k-points): 39 s (1 k-point for the optics, 206 empty bands) and 19 min (272 empty bands) on 16 vCPUs (AMD EPYC).", "Together these used 5.7 vCPU-hours."]}}